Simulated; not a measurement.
{"material": "amorphous Nb₀.₆Dy₀.₄O₂.₁ on 4H-SiC", "family": "amorphous insulators on GaN and silicon carbide", "design": {"channel": "4H-SiC", "host": "Nb", "guest": "Dy", "share": 0.4, "nitrogen": 0}, "what": "one cell of amorphous Nb₀.₆Dy₀.₄O₂.₁", "formula": "Dy13Nb19O67", "method": "Quenched from the melt with the learned potential PET-MAD, which also gave the vibrations, and relaxed with its cell in r²SCAN (our DFT code). The gap with vibrations is from one snapshot, so its difference from the gap at rest is noisy. A gap is at Γ. It passes over one filled level for every 20 anions, and up to as many empty ones that are spread over fewer than ten atoms. The number of empty levels that are passed over is 1 in r²SCAN, 1 in HSE06, and in dielectric-dependent PBE0 1 at rest and 2 in the snapshot. So those four gaps may not all end on the same level. With 1 empty level passed over in each, and the same filled ones, the gaps would be 3.54, 4.59, 5.32 and 4.89 eV. Our DFT code is version 0.2.0, and VASP is version 6.6.1, in our patched build r10. PET-MAD gives forces in two ways, as the gradient of its energy and by a quicker direct prediction, which needn't agree with it. This cell was quenched with the gradient, and the glasses in the method's own check against measurements with the direct forces. The optical permittivity is from r²SCAN in VASP.", "check_against_measurements": {"summary": "Barriers for holes were compared with 18 photoemission values from three groups, mostly of simple oxides on GaN. A change of insulator within one group's values was 0.63 eV off, against 1.03 eV for predicting no change, but among the metal oxides alone it was hardly better than predicting no change. Barriers for electrons failed the same check (1.6 eV off, no better than no change), and oxynitrides, the interface's own dipole and the other properties are unchecked.", "properties": {"barrier for holes": {"bar": "missed, with an error in a change of 0.63 eV, where 0.5 was allowed and predicting no change gives 1.03", "least_change_taken_as_resolved": "0.65 eV"}}, "failed": {"barrier for electrons": "an error in a change of 1.63 eV, against a bar of 0.50 and 1.60 for predicting no change"}}, "known_limit": "Against 12 measured cases on GaN and SiC, ten of this method's conduction edges were within about 0.8 eV, as often high as low. MgO's was about 3 eV too low, and that of an oxide of Al and Ti 1.5 eV too high. So a change in the barrier for electrons between insulators was no better than predicting none. Where our DFT code holds a lanthanide's 4f shell in the core, it uses pslibrary's PAW files with an added f projector. That projector was set by agreement with VASP, so a repeat in VASP isn't wholly independent.", "caveats": ["The learned potential treated Dy as Y. DFT has Dy with its 4f shell in the core, so the edges leave out any 4f levels.", "By our own rule, a cell is partly crystallised if its cations' strongest Bragg peak is over half a perfect crystal's. Glassy ones have 0.15 to 0.4 of it, and some lie between.", "The hybrid's gaps of these glasses can miss those of real films by about 2 eV either way. Silica's is 9.9 eV against a measured 8.9 (Afanas'ev and Stesmans, 2000), and MgO's barriers on GaN are 2.3 eV for holes and 0.1 for electrons, against a measured 1.2 and 2.8 (Supardan and colleagues, 2019)."], "quench_ps": 13.8, "partly_crystallised": false, "density_g_cm3": 5.675, "optical_permittivity_zz": 4.068, "gap_ev": {"r2scan": 3.54, "hse06": 4.591, "dielectric_dependent_pbe0": 5.321, "dielectric_dependent_pbe0_with_vibrations": 5.035}, "cations": {"Dy": {"anions_around": 7.154, "median_bond_angstrom": 2.308}, "Nb": {"anions_around": 5.526, "median_bond_angstrom": 1.965}}, "largest_force_left_ev_angstrom": 0.035, "structure_from_learned_potential": {"lattice_angstrom": [[11.419, 0.0, 0.0], [0.0, 11.419, 0.0], [0.0, 0.0, 11.419]], "sites_fractional": [["O", 0.088, 0.0065, 0.6148], ["Dy", 0.5259, 0.9724, 0.3008], ["Nb", 0.2782, 0.07, 0.1975], ["Dy", 0.7432, 0.6916, 0.2689], ["O", 0.2258, 0.4685, 0.52], ["O", 0.5581, 0.8133, 0.9535], ["O", 0.4112, 0.6204, 0.564], ["Dy", 0.0617, 0.7254, 0.2424], ["Dy", 0.2382, 0.6199, 0.6628], ["O", 0.6178, 0.5557, 0.2033], ["O", 0.9226, 0.8493, 0.5816], ["O", 0.7633, 0.8712, 0.8754], ["Nb", 0.6767, 0.2136, 0.4299], ["Nb", 0.2164, 0.1816, 0.9553], ["O", 0.1972, 0.0325, 0.0441], ["O", 0.2144, 0.7234, 0.0706], ["O", 0.9607, 0.67, 0.9447], ["O", 0.4712, 0.8842, 0.4645], ["Nb", 0.0864, 0.8319, 0.5378], ["O", 0.9182, 0.4812, 0.658], ["Nb", 0.7177, 0.1463, 0.1197], ["Dy", 0.3002, 0.5202, 0.983], ["O", 0.9098, 0.4232, 0.9936], ["O", 0.8084, 0.0002, 0.085], ["O", 0.668, 0.6881, 0.4607], ["O", 0.5911, 0.2563, 0.098], ["O", 0.4006, 0.3745, 0.6509], ["O", 0.6081, 0.533, 0.7242], ["O", 0.88, 0.2556, 0.7432], ["Nb", 0.3868, 0.3907, 0.4826], ["O", 0.2812, 0.3252, 0.3616], ["O", 0.1224, 0.1373, 0.8033], ["Nb", 0.7259, 0.1856, 0.7654], ["O", 0.6333, 0.8457, 0.2053], ["O", 0.1204, 0.8433, 0.3827], ["O", 0.4548, 0.7091, 0.3294], ["O", 0.378, 0.4526, 0.1594], ["Nb", 0.4643, 0.5848, 0.2143], ["O", 0.4942, 0.2691, 0.4571], ["O", 0.7819, 0.7437, 0.0822], ["O", 0.6687, 0.105, 0.275], ["O", 0.1675, 0.6341, 0.8487], ["Nb", 0.8758, 0.8662, 0.754], ["O", 0.4597, 0.4813, 0.3718], ["O", 0.194, 0.3474, 0.9472], ["O", 0.9955, 0.4185, 0.4365], ["Dy", 0.24, 0.9786, 0.7426], ["O", 0.0224, 0.8644, 0.821], ["O", 0.0541, 0.199, 0.0226], ["Dy", 0.3753, 0.8328, 0.0279], ["O", 0.5941, 0.2843, 0.7858], ["O", 0.163, 0.5723, 0.3055], ["Nb", 0.1444, 0.4315, 0.3721], ["O", 0.44, 0.3789, 0.9229], ["O", 0.0189, 0.2428, 0.5733], ["O", 0.7227, 0.1608, 0.9257], ["O", 0.8509, 0.2262, 0.1581], ["O", 0.3942, 0.0284, 0.6446], ["O", 0.6124, 0.0559, 0.4804], ["Dy", 0.6389, 0.704, 0.8067], ["O", 0.0304, 0.8489, 0.0906], ["O", 0.4289, 0.6549, 0.0696], ["O", 0.7922, 0.4621, 0.4697], ["O", 0.8064, 0.719, 0.7132], ["O", 0.6568, 0.328, 0.3153], ["Nb", 0.0045, 0.1335, 0.6877], ["Nb", 0.5107, 0.7217, 0.4894], ["Nb", 0.844, 0.5854, 0.0164], ["Nb", 0.6832, 0.8795, 0.0448], ["O", 0.2477, 0.8569, 0.8876], ["Dy", 0.5072, 0.1949, 0.9399], ["O", 0.7109, 0.5761, 0.933], ["O", 0.6287, 0.0522, 0.7245], ["Dy", 0.8526, 0.382, 0.2891], ["O", 0.3576, 0.9242, 0.1951], ["Dy", 0.0045, 0.0355, 0.118], ["O", 0.8589, 0.5502, 0.183], ["Dy", 0.8676, 0.6391, 0.5413], ["O", 0.862, 0.0388, 0.7186], ["O", 0.0689, 0.6698, 0.5643], ["Nb", 0.4875, 0.4404, 0.7728], ["O", 0.4045, 0.1242, 0.2916], ["O", 0.5797, 0.0222, 0.0596], ["O", 0.2281, 0.8163, 0.6297], ["O", 0.051, 0.3585, 0.2251], ["O", 0.1227, 0.5167, 0.0682], ["O", 0.1329, 0.0735, 0.2621], ["Nb", 0.8778, 0.3594, 0.5703], ["O", 0.5592, 0.8122, 0.6517], ["O", 0.3825, 0.5672, 0.8051], ["O", 0.8376, 0.2276, 0.412], ["Nb", 0.0507, 0.3761, 0.0585], ["Nb", 0.1142, 0.7567, 0.945], ["Dy", 0.4676, 0.302, 0.2412], ["O", 0.3303, 0.2038, 0.0892], ["O", 0.719, 0.2622, 0.5925], ["O", 0.3405, 0.1154, 0.8664], ["O", 0.9085, 0.7069, 0.3584], ["Nb", 0.5362, 0.975, 0.6078]]}, "structure_after_r2scan": {"lattice_angstrom": [[11.176, 0.015, 0.041], [0.015, 11.372, -0.098], [0.041, -0.098, 11.395]], "sites_fractional": [["O", 0.0932, 0.0063, 0.6034], ["Dy", 0.5258, 0.9738, 0.3028], ["Nb", 0.2742, 0.0628, 0.1974], ["Dy", 0.7497, 0.7071, 0.2632], ["O", 0.2141, 0.466, 0.528], ["O", 0.5707, 0.8186, 0.9428], ["O", 0.4112, 0.6019, 0.554], ["Dy", 0.0576, 0.6931, 0.2309], ["Dy", 0.2341, 0.6161, 0.6588], ["O", 0.6481, 0.547, 0.2173], ["O", 0.9239, 0.8466, 0.5816], ["O", 0.7928, 0.9034, 0.8913], ["Nb", 0.6685, 0.2197, 0.4326], ["Nb", 0.208, 0.1802, 0.9586], ["O", 0.1962, 0.023, 0.0392], ["O", 0.2314, 0.7085, 0.0571], ["O", 0.9577, 0.6737, 0.9115], ["O", 0.4708, 0.8808, 0.4621], ["Nb", 0.0893, 0.8277, 0.5286], ["O", 0.9122, 0.4855, 0.6669], ["Nb", 0.7161, 0.1657, 0.1231], ["Dy", 0.3047, 0.5197, 0.9879], ["O", 0.9076, 0.4293, 0.9815], ["O", 0.8107, 0.0181, 0.0992], ["O", 0.671, 0.6955, 0.4598], ["O", 0.5778, 0.2601, 0.1003], ["O", 0.3798, 0.3956, 0.6647], ["O", 0.622, 0.5094, 0.7118], ["O", 0.8839, 0.2554, 0.7445], ["Nb", 0.3834, 0.4096, 0.4914], ["O", 0.2798, 0.3285, 0.3705], ["O", 0.1188, 0.1379, 0.8025], ["Nb", 0.7307, 0.1792, 0.7657], ["O", 0.6419, 0.8585, 0.2016], ["O", 0.121, 0.8244, 0.3727], ["O", 0.4652, 0.7063, 0.3234], ["O", 0.3853, 0.4535, 0.1563], ["Nb", 0.4855, 0.5767, 0.2142], ["O", 0.4902, 0.2813, 0.4777], ["O", 0.7865, 0.7512, 0.0736], ["O", 0.6642, 0.1138, 0.2766], ["O", 0.1781, 0.6145, 0.8463], ["Nb", 0.8821, 0.8668, 0.7566], ["O", 0.4607, 0.4794, 0.365], ["O", 0.1855, 0.3469, 0.9589], ["O", 0.9806, 0.439, 0.4429], ["Dy", 0.2352, 0.9709, 0.7453], ["O", 0.0417, 0.8642, 0.8111], ["O", 0.0466, 0.1934, 0.0327], ["Dy", 0.3874, 0.8253, 0.0248], ["O", 0.5878, 0.2738, 0.7843], ["O", 0.1726, 0.5627, 0.3106], ["Nb", 0.1337, 0.426, 0.3749], ["O", 0.429, 0.3697, 0.921], ["O", 0.0195, 0.2496, 0.566], ["O", 0.7239, 0.1659, 0.9283], ["O", 0.8335, 0.2712, 0.1512], ["O", 0.3921, 0.0294, 0.647], ["O", 0.6084, 0.0574, 0.4819], ["Dy", 0.6118, 0.6827, 0.7998], ["O", 0.0381, 0.8251, 0.0792], ["O", 0.455, 0.6531, 0.0753], ["O", 0.772, 0.4661, 0.4851], ["O", 0.791, 0.7319, 0.7194], ["O", 0.641, 0.3323, 0.3188], ["Nb", 0.0096, 0.1359, 0.6767], ["Nb", 0.5105, 0.7183, 0.4875], ["Nb", 0.8478, 0.595, 0.0032], ["Nb", 0.6898, 0.8932, 0.0378], ["O", 0.2608, 0.8421, 0.8803], ["Dy", 0.5036, 0.1883, 0.9398], ["O", 0.7059, 0.5772, 0.9326], ["O", 0.6335, 0.0405, 0.7268], ["Dy", 0.8262, 0.4121, 0.2963], ["O", 0.3619, 0.9209, 0.1901], ["Dy", 0.0084, 0.0134, 0.1112], ["O", 0.8846, 0.5715, 0.1724], ["Dy", 0.8634, 0.6406, 0.5471], ["O", 0.8676, 0.0393, 0.7117], ["O", 0.0681, 0.667, 0.5675], ["Nb", 0.4945, 0.4313, 0.7763], ["O", 0.3935, 0.1196, 0.301], ["O", 0.577, 0.0271, 0.0546], ["O", 0.2348, 0.8121, 0.6195], ["O", 0.0425, 0.3613, 0.234], ["O", 0.1131, 0.5191, 0.0782], ["O", 0.1239, 0.0587, 0.2594], ["Nb", 0.8712, 0.3643, 0.5761], ["O", 0.5439, 0.8039, 0.6497], ["O", 0.4296, 0.5832, 0.8296], ["O", 0.8307, 0.2469, 0.4089], ["Nb", 0.0374, 0.3764, 0.065], ["Nb", 0.1224, 0.7474, 0.9358], ["Dy", 0.4513, 0.2985, 0.2499], ["O", 0.3204, 0.2006, 0.0975], ["O", 0.7196, 0.2552, 0.5986], ["O", 0.3352, 0.1077, 0.8718], ["O", 0.9092, 0.6994, 0.3639], ["Nb", 0.5343, 0.9714, 0.6081]]}, "run_times": ["r²SCAN and HSE06 on the channel's crystal in our DFT code (8 atoms): 8 s on 16 vCPUs (Intel Xeon).", "melt and quench of the insulator on the channel with PET-MAD, 10 runs (273 atoms): 925 to 1,387 s each on 16 vCPUs (AMD EPYC, Intel Xeon).", "r²SCAN relaxation of the stack in our DFT code, 10 runs (369 atoms): 254 to 592 s each on 16 vCPUs (Intel Xeon).", "melt, quench and vibrations of the glass with PET-MAD, on its energy's gradient, 6 runs (99 atoms): 3,919 to 4,119 s each on 4 vCPUs (AMD EPYC).", "r²SCAN relaxation of the glass in our DFT code, 6 runs (99 atoms): 216 to 819 s each on 16 vCPUs (AMD EPYC, Intel Xeon).", "levels of the glass in our DFT code, once with HSE06 and twice with dielectric-dependent PBE0, 6 runs (99 atoms): 260 to 465 s each on 16 vCPUs (AMD EPYC, Intel Xeon)."]}